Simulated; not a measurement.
{"formula": "La2WCrC3", "space_group": "Cm", "property": "magnetic moments under pressure", "method": {"name": "r²SCAN, from cells of slightly less and more volume with the shape and atoms relaxed, at 0 K", "program": "dft", "known_error": "In our tests of r²SCAN on three strongly magnetic metals, the net moment's fall with pressure was within 12% of the measured one in two of them, but three times too small in YFe₂, and in 29 crystals whose d ln m/d ln V was 1 or more, another meta-GGA found no magnetic order in half, and typically differed by a factor of two in the rest."}, "notes": ["The values leave out spin–orbit coupling.", "The remaining notes are on the crystal's structure and ground state.", "r²SCAN puts the magnetic metals Cr, Fe and Co too low in energy beside many of their compounds, so one that has been made can seem unstable, most of all where that element is among its competing phases.", "r²SCAN can give a metal moments that are too large, or that the real one lacks, and can choose the wrong order."], "values": {"log_moment_slope_with_log_volume": 3.37, "hydrostatic_bulk_modulus_GPa": 115}, "structure": {"cell": {"a": 12.305, "b": 3.468, "c": 5.967, "beta": 118.38}, "sites": [["La", "2a", 0, 0, 0], ["La", "2a", 0.202, 0, 0.6135], ["W", "2a", 0.4357, 0, 0.477], ["Cr", "2a", 0.763, 0, 0.1098], ["C", "2a", 0.3465, 0, 0.0847], ["C", "2a", 0.6026, 0, 0.8054], ["C", "2a", 0.8501, 0, 0.5094]], "relaxed_in": "r²SCAN", "starting_structure": "a calculated one from the Open Quantum Materials Database"}, "ground_state": {"method": "r²SCAN", "program": "dft", "energy_above_hull_meV_per_atom": 56, "magnetic_order": "antiferromagnetic"}, "notes_on_the_results": {"notes": ["With 2% less and more volume (steps of 0.02 in ln V), and the shape and atoms relaxed, in the same magnetic order, the pressure changes by +2.41 and −2.18 GPa, which is a bulk modulus of 115 GPa. Each 1% of volume changes a by 0.21%, b by 0.45% and c by 0.34%, and the angles too.", "The integral of the spin density's size, which is 0.41 μB per atom, changes by −6.88% when squeezed and by +6.61% when stretched, so d ln m/d ln V is 3.37."]}, "run_times": {"this_property": ["r²SCAN relaxation in a fixed cell, 7 runs (14 atoms, 396 k-points, spin-polarised): from 38 s (2 steps) to 2.5 min (5 steps) on 16 vCPUs, summing to 11 min."]}}